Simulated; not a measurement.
{"formula": "La6Zn23Ge", "space_group": "Fm-3m", "property": "relaxed structure and formation energy", "method": {"name": "r²SCAN", "program": "dft", "known_error": "On alloys and other crystals with few anions or none in our tests, it missed measured formation enthalpies by 0.05 eV per atom and volumes by 1.5% on average. Its competing phases and elements may have used any of our builds. Put on one zero, their energies agreed within 0.13 meV per atom in nine of ten, but about one magnetic run in fifty ended in another state."}, "notes": ["A learned potential took the relaxation's first steps, and DFT finished it. No distortion of lower symmetry was looked for, except any that an order of spins or orbitals brings, so the crystal may be unstable against one.", "The hull is built from a list of measured and predicted phases of these elements, in the same method. Most of those were relaxed by a learned potential and then loosely by DFT, which in a few left the potential's cell as it was.", "The states at the Fermi level are averaged over about 0.1 eV.", "A label such as Zn1 counts that element's sites, in the structure's order.", "The formation energy is relative to double hcp La, hcp Zn and diamond Ge.", "Our list of phases has no other structure of this formula, so none was compared."], "values": {"formation_energy_eV_per_atom": -0.347, "energy_above_hull_meV_per_atom": 60, "cohesive_energy_eV_per_atom": 2.39, "band_gap_eV": 0.0, "states_at_fermi_level_per_eV_per_atom": 0.37, "unenhanced_sommerfeld_coefficient_mJ_per_K2_per_mol_of_atoms": 0.88, "density_g_per_cm3": 7.01, "volume_Å3_per_atom": 19.03, "magnetic_order": "none", "dimensions_of_bonding": 3, "is_polar": false, "nearest_neighbours_Å": {"Zn–Zn": 2.69, "La–Ge": 2.95}, "neighbours": {"La": "1 Ge at 2.95 Å and 12 Zn (4 at 3.10, 4 at 3.31 and 4 at 3.32 Å)", "Zn1": "8 Zn at 2.97 Å [cube]", "Zn2": "8 Zn (4 at 2.69 and 4 at 2.81 Å) and 4 La at 3.31 Å [distorted icosahedron]", "Zn3": "7 Zn (3 at 2.70, 3 at 2.81 and 1 at 2.97 Å) and 3 La at 3.10 Å", "Zn4": "9 Zn (3 at 2.69, 3 at 2.70 and 3 at 2.79 Å) and 3 La at 3.32 Å [icosahedron]", "Ge": "6 La at 2.95 Å [octahedron]"}, "shortest_distances_of_other_pairs_Å": {"Zn–Ge": 3.99}, "lowest_mixture_of_other_formulas": [{"formula": "LaZn4", "space_group": "Cmcm", "share_of_atoms": 0.567, "formation_energy_eV_per_atom": -0.372, "structure_is_from": "the Materials Project"}, {"formula": "La2Zn5Ge", "space_group": "Cmcm", "share_of_atoms": 0.267, "formation_energy_eV_per_atom": -0.537, "structure_is_by_analogy": true}, {"formula": "La3Zn22", "space_group": "I4_1/amd", "share_of_atoms": 0.167, "formation_energy_eV_per_atom": -0.314, "structure_is_from": "the Materials Project"}], "energy_above_that_mixture_meV_per_atom": 60}, "structure": {"cell": {"a": 13.169}, "sites": [["La", "24e", 0.2763, 0, 0], ["Zn", "4a", 0, 0, 0], ["Zn", "24d", 0, 0.25, 0.25], ["Zn", "32f", 0.1303, 0.1303, 0.1303], ["Zn", "32f", 0.325, 0.325, 0.325], ["Ge", "4b", 0.5, 0.5, 0.5]], "relaxed_in": "r²SCAN", "before_relaxation": {"source": "a guess, made by putting other elements into another crystal's structure, and relaxing or resizing it with learned potentials", "space_group": "Fm-3m", "cell": {"a": 13.209}, "sites": [["La", "24e", 0.2727, 0, 0], ["Zn", "4a", 0, 0, 0], ["Zn", "24d", 0, 0.25, 0.25], ["Zn", "32f", 0.1321, 0.1321, 0.1321], ["Zn", "32f", 0.3267, 0.3267, 0.3267], ["Ge", "4b", 0.5, 0.5, 0.5]]}}, "notes_on_the_results": {"notes": ["The relaxed crystal is itself among the listed phases, one built by analogy with a form of Er₆Zn₂₃Ge.", "No lower state came from starting with parallel or opposed spins."]}, "run_times": {"relaxation_and_ground_state": ["The learned potential PET-MAD, first guess at the structure, which DFT may not use (30 atoms): 14 s on 4 vCPUs (AMD EPYC).", "r²SCAN single point, 2 runs (30 atoms): 19 s (4×4×4 k-mesh, light settings) and 22 s (16 k-points, spin-polarised) on 4 vCPUs (Intel Xeon).", "r²SCAN single point, 9 runs: from 14 s to 45 s (both of those: 30 atoms, 4×4×4 k-mesh, spin-polarised, light settings) on 16 vCPUs, summing to 4.0 min.", "r²SCAN relaxation (30 atoms, 4×4×4 k-mesh, 5 steps): 9 s on 16 vCPUs (AMD EPYC).", "r²SCAN single point with band energies (30 atoms, 5×5×5 k-mesh, bands at 32 k-points): 34 s on 16 vCPUs (Intel Xeon).", "Together these used 79 vCPU-minutes."]}}